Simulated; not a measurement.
{"film": "amorphous InGaZnO₄", "defect": "one added H", "series": "Added H atoms in amorphous InGaZnO₄, from site to site", "method": "Plane-wave PAW DFT in our DFT code, at the one k-point (¼, ¼, ¼) and at the film's own fixed lattice. r²SCAN found the structures, with the middle of a smooth cutoff at 330 eV in the searches and then at 540 eV. HSE06, DD-PBE0 and HISS are single points at those structures, at 510 eV. DD-PBE0 has 1/ε∞ = 0.276 of exact exchange, by the film's calculated ε∞, and HISS is a double range-separated hybrid. An even number of electrons was relaxed without spin, and then tested for a lower magnetic state in r²SCAN, but in the hybrids only at saddles with a narrow gap. \"HSE06, relaxed\" is no single point, but has each structure converged again in HSE06. At each charge DFT relaxed starting structures about the site, and for a full shell that stayed there a learned potential proposed more. The lowest form at the site was taken, which needn't be the lowest in the cell. Where hops were searched, it then settled, step by step, into any lower minimum that it reaches with its electrons kept, either over less than 0.2 eV or, if that minimum is no hop away, by a way no higher than its lowest hop. Values are for the settled form unless they say otherwise. H was searched throughout one sphere, of radius 3.5 Å about an O, so its forms lie at different places. At +1 it's a hydroxyl. At −1 it was searched as H⁻ on metal, and separately as a hydroxyl beside two electrons that metals trap within 4.2 Å of the H, and a level takes the lower of those in each method unless it says otherwise. That second search mostly began by drawing two metals together as the O between them made way. It had no learned potential, hops or settling, so how fast its form arises is unknown, and charge 0 wasn't started from it. A formation energy has the Fermi level at the conduction edge, counts O from ½O₂ and H from ½H₂ at rest, and has Kumagai and Oba's correction for a charge's images. A level (q/q′) is the Fermi level at which those charges tie. Levels are counted from the same method's conduction edge in the perfect cell, with its atoms at rest, so a negative one is in the gap and a positive one in the band. That edge is at Γ, from a 2×2×2 mesh. Electrons that spread over more than a quarter of the atoms are the band's, and give no value. Atoms' shares and charges, lengths and harmonic wavenumbers are r²SCAN's. A free energy adds the ideal gas and three modes for each atom that comes or goes, and no other change in the film's vibrations or edges. To see whether the glass itself had relaxed, each full shell's form was undone, with any missing O put back in the best of up to 25 holes. A form one hop away wasn't, and may include such a gain. It's the end of one of the lowest few hops, and others may end lower. In, Ga and Zn count as bonded to O within 2.65, 2.35 and 2.5 Å, and to H within 2.45, 2.2 and 2.25. A bond to O is broken or made if it passes that by 0.15 Å on both sides. Coordinates are in Å from the O, the vacant site, the H or the middle of two H.", "film's_making": "The film is modelled by 8 cubic, periodic and stoichiometric cells of 168 atoms, with no surface and no hydrogen of their own. A learned potential cooled each from a melt, at 10 K/ps from 1,900 to 700 K, at no pressure. r²SCAN relaxed the cells to zero pressure, though a cube keeps a shear stress of about 1 GPa, and aged them: it put a vacancy (neutral, and +2) or a proton at each O, or a hydride beside each metal atom, relaxed, undid that and relaxed again, and kept any form that was over 0.04 eV lower with no O–O or metal–metal bond. A wider search can still find lower ones. A sputtered or ALD film isn't made so, and its structure may differ.", "known_errors": "At 34 sites r²SCAN's search was repeated with twice the effort and another seed. Of their 60 forms, 49 kept their energy within 0.05 eV. Seven came out lower, by up to 0.4 eV (about 30% of r²SCAN's gap), and four higher, by up to 0.75. Forms in five compositions were relaxed again in cells eight times as large, in r²SCAN at the lower cutoff and with no new search. Some bare vacancies then gave their electrons to the band, and fell by 0.4 to 1.5 eV (30% of r²SCAN's gap or more), so the small cell can hold forms that a film wouldn't. They were all three neutral ones whose filled level lay within 0.3 eV of the conduction edge, three of 13 from there to 0.7, and seven of nine at +1 within 0.6, but none of 13 deeper forms. With electrons kept at the defect, 39 levels moved by 0.05 eV (root mean square; 4% of that gap), and 81 formation energies by 0.06, but 20 others, in which more than five atoms move over 0.5 Å, by 0.18 (15%). At the same structures, 16 r²SCAN levels differed in VASP by 0.04 eV, and 40 formation energies by 0.07 (root mean squares; 3 and 5% of the gap). From each method's conduction edge, 29 levels lay on average 0.57 eV higher in r²SCAN than in the RPA with G₀W₀'s edge, and 0.40 higher in HSE06 (19 and 14% of G₀W₀'s gap). DD-PBE0's and HISS's differed from the RPA's by 2 and 5% of it (root mean squares), though their gaps are 17% wider. Those tests were made before the hydroxyl was searched at −1. With about twice the starts its energy stayed within 0.05 eV at 17 of 24 sites, fell at six, by up to 0.3 eV (about 25% of r²SCAN's gap), and rose at one, by 0.4. A site then also starts from the whole cell's other minima, which lowered about one in eight, by a median of 0.3 eV and up to 1.2. Others may be missed by as much. In cells eight times as large, 20 forms with two electrons trapped beside one H were relaxed again too. Five of the nine whose filled level lay over r²SCAN's conduction edge or within 0.3 eV of it gave them to the band, but none of 11 deeper ones. With their electrons kept, their levels moved by 0.05 eV (root mean square; 3% of r²SCAN's gap). With the hydroxyl, 13 r²SCAN levels differed in VASP by 0.02 eV (2% of the gap), and 11 lay on average 0.57 eV over the RPA's, HSE06's 0.36 over, DD-PBE0's 0.04 under and HISS's 0.06 over (19, 12, 1 and 2% of G₀W₀'s gap). The correction for images puts its whole charge at the H, which by a model of two point charges lowers its level by about 0.02 eV.", "lab_check": "We found no measured thermodynamic level or formation energy of this defect in an amorphous film, so those and their trends with composition are unchecked. r²SCAN and HSE06 make H a shallow donor in crystalline ZnO, In₂O₃ and β-Ga₂O₃, as H or muonium is observed to be, while DD-PBE0 and HISS put its (+1/−1) level 0.3 eV under β-Ga₂O₃'s conduction edge. In dense amorphous InGaZnO₄ each method makes the lowest H⁺ stabler than the lowest H⁻ up to the conduction edge, in all eight cells, and in HSE06 no neutral atom was stable at any of 58 sites, as measured carriers and muons imply. A hydroxyl beside two trapped electrons, which was searched after that check, is stabler than the cell's lowest H⁺ at the edge in one of them in DD-PBE0 and HISS, and in none in r²SCAN or HSE06. With no bar set, H⁻'s filled level there (at the 50 or so sites where it stood out from the valence band) was on average 27% shallower in HSE06 than a measured state that grows with H but may be OH's, and 3 to 6% deeper in HISS and DD-PBE0. Five of hydrogen's harmonic wavenumbers in crystalline ZnO and In₂O₃ were 5.3% from measured ones in r²SCAN (root mean square, with the stretches' anharmonicity taken out), which just misses our bar of 5%. HSE06's gap of amorphous InGaZnO₄ is 21% under measured ones, and DD-PBE0's and HISS's are 8 to 9% over.", "cell": {"atoms": "In24 Ga24 Zn24 O96", "side_Å": 12.93, "film's_density_g/cm³": 5.84}, "site": "cell 2, site 136, an O that was chosen at random, apart from its cell's others", "cell's_gap_eV": {"r²SCAN": 1.43, "HSE06": 2.58, "DD-PBE0": 3.53, "HISS": 3.49, "HSE06, relaxed": 2.64}, "calculated_static_permittivity_in_the_correction": 13.1, "charges": [{"charge": "+1", "starting_structures": "52, of which 8 went to another place or bonding", "hydrogen_is": "a hydroxyl", "hydrogen": [{"nearest_O_Å": 1.005, "next_O_Å": 1.7, "between_those_O_Å": 2.7, "nearest_O's_metals": "Ga at 1.89 Å (4 O), Ga at 1.89 Å (4 O)", "Bader_charge_e": 0.65}], "from_the_chosen_site_Å": 1.87, "film's_change": {"furthest_move": "Zn by 0.67 Å", "move_over_0.5_Å": "2 Zn and 1 O", "bonds_broken": "2 Zn–O", "bonds_made": "1 Ga–O and 4 Zn–O"}, "atoms_within_3.5_Å_xyz": "H 0.00 0.00 0.00; O 0.33 0.80 0.51; O -0.47 -1.46 -0.72; Ga 2.05 0.52 1.22; Zn -2.35 -1.11 -0.05; Ga -0.18 2.60 0.19; O 2.37 -1.24 1.42; Ga 0.06 -1.81 -2.46; Zn 0.21 -3.07 0.27; O -2.47 -0.77 1.81; O 3.15 1.12 -0.22; Zn -1.23 -0.25 3.15; Zn 2.84 0.17 -1.93; O 0.66 -0.13 3.42; O -1.98 2.87 0.32", "H's_wavenumbers_cm⁻¹": [2938, 1210, 879], "formation_energy_eV": {"r²SCAN": -0.79, "HSE06": -0.62, "DD-PBE0": -0.23, "HISS": -0.27, "HSE06, relaxed": -0.58}, "of_which_the_images'_correction_in_r²SCAN_eV": 0.1, "to_add_for_a_free_energy_eV": {"for its H, against 0.05 bar of H₂": {"100 °C": 0.43}}}, {"charge": "0", "searched_without": "any start from the hydroxyl beside trapped electrons, which with one electron may be a form too, and the lowest", "starting_structures": "2, of which 2 gave electrons to the conduction band", "no_form": "r²SCAN found none here, and the hybrids weren't tried."}, {"charge": "−1", "searched_as": "H⁻ on metal", "starting_structures": "45, of which 7 went to another place or bonding and 2 gave electrons to the conduction band", "hydrogen_is": "H on metal", "hydrogen": [{"nearest_O_Å": 2.558, "its_metals": "Ga at 1.69 Å (3 O), Zn at 1.74 Å (3 O)", "Bader_charge_e": -0.45}], "from_the_chosen_site_Å": 2.99, "film's_change": {"furthest_move": "O by 1.00 Å", "move_over_0.5_Å": "2 O and 2 Zn", "bonds_broken": "1 Zn–O", "bonds_made": "2 Ga–O and 2 Zn–O"}, "atoms_within_3.5_Å_xyz": "H 0.00 0.00 0.00; Ga -0.26 1.01 1.34; Zn 1.54 -0.73 -0.32; O -0.04 -0.38 2.53; O -0.09 2.62 -0.40; O 2.11 0.58 -1.67; O -2.03 1.61 1.34; O 2.75 -0.26 1.09; O -0.67 -2.90 0.46; O -1.99 0.67 -2.15; Ga 1.31 2.24 -1.58; O 1.10 2.10 1.94; O 1.39 -2.13 -1.72; In -2.15 2.36 -0.81; Ga 1.73 -0.84 2.80; Ga -0.14 -3.15 -1.27; Zn -2.38 -2.27 1.20", "H's_wavenumbers_cm⁻¹": [1498, 1026, 767], "formation_energy_eV": {"r²SCAN": 1.08, "HSE06": 1.02, "DD-PBE0": 0.64, "HISS": 0.82}, "of_which_the_images'_correction_in_r²SCAN_eV": 0.11, "to_add_for_a_free_energy_eV": {"for its H, against 0.05 bar of H₂": {"100 °C": 0.32}}}, {"charge": "−1", "searched_as": "a hydroxyl beside two trapped electrons", "starting_structures": "92, of which 46 gave electrons to the conduction band, 5 went to another place or bonding and 3 trapped their charge elsewhere in the film. The structure given was relaxed from a minimum of another search in this cell", "hydrogen_is": "a hydroxyl", "hydrogen": [{"nearest_O_Å": 0.999, "next_O_Å": 1.69, "between_those_O_Å": 2.68, "nearest_O's_metals": "Zn at 1.98 Å (4 O), Ga at 2.07 Å (5 O), Ga at 2.20 Å (5 O)", "Bader_charge_e": 0.62}], "trapped_electrons": {"of_the_highest_filled_level": "Zn with 3 O has 19% (and gains 0.45 e), In with 5 O has 16% (and gains 0.53 e), Zn with 4 O has 6% (and gains 0.09 e)", "closest_of_those_metals": "Zn–In at 2.81 Å, against 3.35 in the perfect film"}, "from_the_chosen_site_Å": 1.72, "film's_change": {"furthest_move": "O by 2.04 Å", "move_over_0.5_Å": "5 O, 2 Zn, 2 In and 1 Ga", "bonds_broken": "2 In–O, 1 Ga–O and 2 Zn–O", "bonds_made": "2 In–O, 1 Ga–O and 3 Zn–O"}, "atoms_within_3.5_Å_xyz": "H 0.00 0.00 0.00; O 0.64 0.76 0.14; O -0.85 -1.40 -0.40; Zn 2.09 0.36 -1.15; Ga 1.05 0.65 2.16; Ga -0.47 2.61 0.60; Ga -0.33 -1.70 -2.15; O -0.56 1.65 2.18; Zn -2.68 -0.94 0.23; O 2.04 -0.94 1.93; Zn -0.11 -2.96 0.59; O 1.26 -0.83 -2.67; O -0.43 3.26 -1.18", "H's_wavenumbers_cm⁻¹": [3054, 1145, 1006], "trapped_electrons'_Kohn–Sham_level_eV": {"r²SCAN": -0.18, "HSE06": -0.7, "DD-PBE0": -1.52, "HISS": -1.1, "HSE06, relaxed": -0.83}, "formation_energy_eV": {"r²SCAN": 0.67, "HSE06": 0.51, "DD-PBE0": 0.15, "HISS": 0.41, "HSE06, relaxed": 0.48}, "of_which_the_images'_correction_in_r²SCAN_eV": 0.07, "relaxed_at_+1,_in_r²SCAN_at_the_lower_cutoff": {"over_the_form_given_at_+1_eV": 0.89, "film's_furthest_atom_from_its_first_place_Å": 1.76}}], "level_(+1/−1)_from_the_conduction_edge_eV": {"r²SCAN": 0.73, "HSE06": 0.57, "DD-PBE0": 0.19, "HISS": 0.34, "HSE06, relaxed": 0.53}, "that_level_with_each_form_at_−1_eV": {"searched as H⁻ on metal": {"r²SCAN": 0.94, "HSE06": 0.82, "DD-PBE0": 0.43, "HISS": 0.54}, "searched as a hydroxyl beside two trapped electrons": {"r²SCAN": 0.73, "HSE06": 0.57, "DD-PBE0": 0.19, "HISS": 0.34, "HSE06, relaxed": 0.53}}, "stable_charge_at_the_conduction_edge,_before_any_hop": {"r²SCAN": "+1", "HSE06": "+1", "DD-PBE0": "+1", "HISS": "+1", "HSE06, relaxed": "+1"}, "those_methods_agree_on_it": true, "notes": ["In the first form at −1, relaxing in HSE06 led to another structure, with a move of 0.7 Å, so that has no value.", "In the second form at −1, in r²SCAN, the highest filled level lies over the conduction edge or within 0.3 eV of it, so in a larger cell the band may take its electrons."], "note_on_the_runs": "A run of rough relaxations has up to four, with the time of all and the steps of the longest.", "run_times": ["rough r²SCAN relaxations of a search, in our DFT code, 54 runs (168 to 169 atoms): 65 to 2,487 s each on 4 vCPUs (AMD EPYC, AMD EPYC 9755, Intel Xeon).", "relaxations with a learned potential, and not DFT, 2 runs (169 atoms): 7 s each on one shared H100.", "rough r²SCAN relaxations of a search, in our DFT code, 4 runs (168 to 169 atoms): 54 to 502 s each on 8 vCPUs (AMD EPYC).", "r²SCAN relaxation and single point, in our DFT code, 7 runs (168 to 169 atoms): 148 to 301 s each on 8 vCPUs (AMD EPYC, AMD EPYC 9755).", "single points in HSE06, DD-PBE0, HISS, with the search for lower states, in our DFT code, 2 runs (169 atoms): 44 to 57 s each on one H200.", "HSE06 relaxation and single point, in our DFT code, 3 runs (168 to 169 atoms): 24 to 28 s each on one H200.", "r²SCAN force constants by finite differences, in our DFT code, 3 runs (169 atoms): 270 to 674 s each on 8 vCPUs (AMD EPYC, AMD EPYC 9755).", "the molecule H₂ in each method, in our DFT code (2 atoms): 114 s on 8 vCPUs (AMD EPYC).", "single points in HSE06, DD-PBE0, HISS, with the search for lower states, in our DFT code, 2 runs (168 to 169 atoms): 42 to 45 s each on one H100.", "HSE06 relaxation and single point, in our DFT code (169 atoms): 27 s on one H100.", "single points in r²SCAN, HSE06, DD-PBE0, HISS, with the search for lower states, in our DFT code (168 atoms): 114 s on one H200.", "single points in HSE06, with the search for lower states, in our DFT code (168 atoms): 34 s on one H200."]}